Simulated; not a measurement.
{"fragment": "NO", "formula": "NO", "covered_by": "CH2CHCHCH2*, 2 in the cell, or 2.0 a nm²", "face": "Ru(0001)", "about": "Part of a network of reactions for the thermal atomic layer deposition of Ru on itself. The slab was cut from the crystal at rev-vdW-DF2's lattice (a = 2.711, c = 4.276 Å), and is 6.4 Å thick, with its lowest 50% of atoms held. In rev-vdW-DF2's tests of this slab with Cl, CO and an adatom, a finer k-mesh than the energies' moved an energy of adsorption by up to 0.01 eV (0.5%), a wider cell (where the site was the same) by 0.01 eV (0.6%), and more held layers by 0.07 eV (3.3%), where the percentages are of those energies' mean size.", "method": "Plane-wave PAW DFT in our DFT code. rev-vdW-DF2 made the structures and vibrations, from starts that learned potentials proposed, and r²SCAN+rVV10, optB88-vdW and RPBE are single points on those structures. optB88-vdW is close kin to rev-vdW-DF2, so their agreement shows little. RPBE has no dispersion, so it binds large fragments too weakly, to the slab and to each other. A star marks what is adsorbed. Energies are electronic, with no zero-point energy unless they say so. PET-MAD ran with D3 dispersion. The slab is Ru64, with its lowest 32 atoms held, in a cell of 1.02 nm² by 22.5 Å, with a dipole correction. Its k-mesh is 2×2 shifted for structures and 3×3 shifted for energies, which are extrapolated from a Gaussian smearing of 0.2 eV. Each energy had a search for lower electronic states. rev-vdW-DF2's also tested for a magnet, and the other methods have spin only where it found one. In a bond or a structure the slab's atoms are marked (s) and the layer's (l), and z is from the slab's highest atom under the layer alone. Atoms count as bonded within 1.22 times the sum of their covalent radii plus 0.1 Å, and hollows of different stacking aren't told apart. Wavenumbers are with the slab held still, so by the reduced mass the stretch of a bond to one of its atoms is too low, by up to about half where that atom is much the lighter. The layer is held still too, so the stretch of a heavy atom's bond to one of its light atoms can be several times too low. The layer's copies are spectators, and whatever the equation names is added to them. Every structure has that same count, which stay whole on the slab but are arranged anew, and its energy is taken against the layer alone, as its own search arranged it, which needn't be the lowest way. What is added can squeeze the spectators into the rest of a small cell, which can cost more than on a wide face at this coverage. Only a metal atom that is added, bare or in a complex, may bond to spectators, and not if one of its ligands is their like. Any other bond to one counts as another species, and so as another step. Whether such a layer would form, or last at a process's temperature, isn't tested here.", "the_layer_alone_in_rev-vdW-DF2": {"copies_by_their_bonds": {"C to 1 Ru (×2); C to 2 Ru; C to 3 Ru": 2}}, "known_errors": ["Against 9 binding energies of H, O and small molecules on Ru, Rh and Ir, derived from measurements, the mean absolute error was 0.33 eV (29% of the mean size) in rev-vdW-DF2, 0.49 (43%) in r²SCAN+rVV10, 0.33 (29%) in optB88-vdW and 0.29 (25%) in RPBE. In rev-vdW-DF2, all of them were too strong. RPBE's error is mostly that of NH₃ and two alkanes, which it binds too weakly or not at all. In rev-vdW-DF2, 7 differences between them of over 0.2 eV (0.61 on average) were 25% off, and 100% had the right sign. So rev-vdW-DF2 missed our pass mark (0.2 eV and 25%, with differences under 50% off and 85% right in sign). Trends between faces are barely tested. No measured case had a halogen, a precursor or a large ligand, or was on Mo or a compound.", "That check is of clean faces. Among spectators only two values were checked, water's binding among O on Ru and CO's barrier to burning among O on Rh (with 0.44 of a layer, against the measured 0.5), and the mean absolute error was 0.18 eV (20% of the mean size) in rev-vdW-DF2, 0.33 (37%) in r²SCAN+rVV10, 0.18 (21%) in optB88-vdW and 0.27 (30%) in RPBE. These are too few for a pass.", "A lower arrangement may exist. A fragment that is no step's reactant has seldom had such a start.", "Of 161 random states and tops on covered faces, a search twice as long from another seed found one lower by over 0.1 eV for 29 (18%), by 1.12 eV at most, and only a higher one for 25. It found one for 1 of the 2 that had none.", "In 14 random cases with no spin in the narrower cells, VASP's r²SCAN+rVV10 gave the saddles' heights over their two ends within 0.008 eV of this program's on average (1.0% of their mean size), and 0.04 eV at worst."], "search": "The learned potential PET-MAD relaxed 72 starts, and then 32 changes to the lowest. Some were set aside, as it bonded to a spectator (5 starts). Another learned potential relaxed the lowest again. DFT relaxed 5 of the proposed structures.", "reaction": "NO(g) → NO*", "its_energy_eV": {"covered": {"rev-vdW-DF2": -3.0, "r²SCAN+rVV10": -3.02, "optB88-vdW": -2.95, "RPBE": -2.22, "range": "0.80 eV, 29% of their mean size (0.07 eV without RPBE)", "signs": "agree"}, "clean": {"rev-vdW-DF2": -2.86, "r²SCAN+rVV10": -2.9, "optB88-vdW": -2.79, "RPBE": -2.18}}, "rise_from_the_clean_face_eV": {"rev-vdW-DF2": -0.14, "r²SCAN+rVV10": -0.12, "optB88-vdW": -0.15, "RPBE": -0.04, "range": "0.11 eV, 98% of their mean size (0.03 eV without RPBE)", "signs": "agree"}, "in_rev-vdW-DF2": {"bonded": "N to 3 Ru", "bonded_on_the_clean_face": "N to 3 Ru", "bonds_to_the_slab_Å": {"N1–Ru(s)": [2.0, 2.04, 2.04]}, "own_bonds_Å": {"N1–O2": 1.25}, "bader_charge_e": -0.77, "bader_charges_e": {"N1": -0.28, "O2": -0.49}, "work_function_eV": {"the_layer_alone": 3.98, "with_it": 4.32}, "wavenumbers_cm-1": "142 163 335 405 445 1326", "to_the_nearest_spectators_Å": ["O2–H(l) 2.29", "O2–H(l) 3.51"], "structure_Å": "N1 0.00 0.00 1.25; O2 0.04 -0.02 2.50; Ru(s) -1.41 -0.79 0.01; Ru(s) -0.02 1.64 0.03; Ru(s) 1.35 -0.77 -0.01; H(l) -2.09 0.83 2.56; H(l) 0.61 -3.48 2.24"}, "run_times": ["a search for a fragment's layers with the learned potential PET-MAD (124 atoms): 1,649 s on 16 vCPUs (AMD EPYC).", "anneals by molecular dynamics, and relaxations with a learned potential, and not DFT (84 atoms): 85 s on one shared H100.", "relaxations with a learned potential, and not DFT, 2 runs (84 to 86 atoms): 1 to 2 s each on one shared H100.", "rev-vdW-DF2 relaxation of a slab in our DFT code, 9 runs (84 to 86 atoms): 66 to 206 s each on 16 vCPUs (AMD EPYC, Intel Xeon).", "rev-vdW-DF2 single point on a slab in our DFT code, with a search for lower electronic states, 4 runs (84 to 86 atoms): 41 to 842 s each on 16 vCPUs (AMD EPYC, Intel Xeon).", "a search for a fragment's poses with the learned potential PET-MAD (66 atoms): 95 s on 16 vCPUs (AMD EPYC).", "a search for a fragment's poses among spectators with the learned potential PET-MAD (86 atoms): 229 s on 16 vCPUs (Intel Xeon).", "r²SCAN+rVV10 single point on a slab in our DFT code, with a search for lower electronic states, 2 runs (84 to 86 atoms): 194 to 284 s each on 16 vCPUs (AMD EPYC, Intel Xeon).", "optB88-vdW single point on a slab in our DFT code, with a search for lower electronic states, 2 runs (84 to 86 atoms): 55 to 76 s each on 16 vCPUs (AMD EPYC, Intel Xeon).", "RPBE single point on a slab in our DFT code, with a search for lower electronic states, 2 runs (84 to 86 atoms): 51 to 71 s each on 16 vCPUs (AMD EPYC, Intel Xeon).", "rev-vdW-DF2 force constants of an adsorbate by finite differences in our DFT code (86 atoms): 667 s on 16 vCPUs (Intel Xeon)."]}